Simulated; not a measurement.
{"formula": "Sc3MgPd12", "space_group": "P4/mmm", "property": "electric field gradients and quadrupole couplings", "method": {"name": "r²SCAN", "program": "our DFT code", "known_error": "In our tests on 74 crystals, 83 quadrupole couplings of various elements lay typically 10% from the measured ones, and within 25% four times in five, though small ones can be far off."}, "notes": ["The gradients are for atoms at rest. Vzz is the tensor's principal value of largest size. A coupling is the size of eQVzz/h, for the isotope's tabulated quadrupole moment Q (Stone, IAEA, INDC(NDS)-0833, 2021). A site's number counts its element's sites in the structure's order."], "caution": "Some of these results are doubtful; see the notes after them.", "values": {"sites": {"Sc1": {"Vzz_1e21_V_per_m2": -0.07, "asymmetry": 0.0, "Vzz_axis": "along c", "isotope": "45Sc", "quadrupole_coupling_size_MHz": 0.367, "highest_NQR_line_MHz": 0.079}, "Sc2": {"Vzz_1e21_V_per_m2": -0.03}, "Mg": {"Vzz_1e21_V_per_m2": 0.06, "asymmetry": 0.0, "isotope": "25Mg", "quadrupole_coupling_size_MHz": 0.299, "highest_NQR_line_MHz": 0.09}, "Pd1": {"Vzz_1e21_V_per_m2": -8.1, "asymmetry": 0.0, "isotope": "105Pd", "quadrupole_coupling_size_MHz": 129, "highest_NQR_line_MHz": 38.8}, "Pd2": {"Vzz_1e21_V_per_m2": -2.69, "asymmetry": 0.0, "isotope": "105Pd", "quadrupole_coupling_size_MHz": 42.9, "highest_NQR_line_MHz": 12.9}, "Pd3": {"Vzz_1e21_V_per_m2": -8.28, "asymmetry": 0.0, "isotope": "105Pd", "quadrupole_coupling_size_MHz": 132, "highest_NQR_line_MHz": 39.7}, "Pd4": {"Vzz_1e21_V_per_m2": -8.1, "asymmetry": 0.16, "isotope": "105Pd", "quadrupole_coupling_size_MHz": 129, "highest_NQR_line_MHz": 38.6}, "Pd5": {"Vzz_1e21_V_per_m2": -5.41, "asymmetry": 0.22, "isotope": "105Pd", "quadrupole_coupling_size_MHz": 86.3, "highest_NQR_line_MHz": 25.6}}}, "structure": {"cell": {"a": 3.966, "c": 15.837}, "sites": [["Sc", "1a", 0, 0, 0], ["Sc", "2g", 0, 0, 0.2523], ["Mg", "1b", 0, 0, 0.5], ["Pd", "1c", 0.5, 0.5, 0], ["Pd", "1d", 0.5, 0.5, 0.5], ["Pd", "2h", 0.5, 0.5, 0.2505], ["Pd", "4i", 0, 0.5, 0.1254], ["Pd", "4i", 0, 0.5, 0.3762]], "relaxed_in": "r²SCAN", "starting_structure": "a calculated one from the Alexandria database"}, "ground_state": {"method": "r²SCAN", "program": "our DFT code", "energy_above_hull_meV_per_atom": 3, "magnetic_order": "none"}, "notes_on_the_results": {"notes": ["At Sc1, a coarser mesh of k-points changes the gradient by 10%.", "At Sc2, a coarser mesh of k-points changes the gradient by 84%.", "The gradient at Pd1, Pd2, Pd3, Pd4 and Pd5 is what is left of large parts that cancel. In our repeats of gradients over 0.3 × 10²¹ V/m² that passed our other checks, our DFT code's and VASP's sizes differed by over a quarter at 3 of 36 sites of Pd and 12 of 55 of Pt.", "At Mg, Pd1, Pd2, Pd3, Pd4 and Pd5, a coarser mesh of k-points may change the gradient by up to a quarter, or by 0.04 × 10²¹ V/m² where it is small.", "At Sc2 the asymmetry comes out as 0.00, with Vzz along c, and 45Sc's coupling and highest NQR line as 0.18 and 0.039 MHz. Only Vzz is given as a value, and it shows only that the gradient is near zero, since in a metal so small a one may be mostly the k-mesh's noise."]}, "run_times": {"this_property": ["Our DFT code, r²SCAN single point with electric field gradients (16 atoms, 768 k-points): 20 s on 16 vCPUs (AMD EPYC).", "Our DFT code, r²SCAN single point with electric field gradients (16 atoms, 392 k-points): 57 s on 4 vCPUs (Intel Xeon).", "Together these used 9.1 vCPU-minutes."]}}